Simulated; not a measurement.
{"formula": "CaCoIrP2", "space_group": "I-4m2", "property": "relaxed structure and formation energy", "method": {"name": "r²SCAN", "program": "dft", "known_error": "On magnetic metals in our tests, it missed measured formation enthalpies by 0.08 eV per atom and volumes by 2% on average. Its competing phases and elements may have used any of our builds. Put on one zero, their energies agreed within 0.13 meV per atom in nine of ten, but about one magnetic run in fifty ended in another state."}, "notes": ["A learned potential took the relaxation's first steps, and DFT finished it. No distortion of lower symmetry was looked for, except any that an order of spins or orbitals brings, so the crystal may be unstable against one.", "The values with spin–orbit coupling rest on a further run, with no atom moved and the spins started along c. All the others leave it out.", "The hull is built from a list of measured and predicted phases of these elements, in the same method. Most of those were relaxed by a learned potential and then loosely by DFT, which in a few left the potential's cell as it was.", "In our tests the cohesive energies of 22 transition metals missed by 0.4 eV per atom on average, and a compound carries its elements' errors in proportion.", "The states at the Fermi level are averaged over about 0.1 eV.", "Our list of phases has no other structure of this formula, so none was compared.", "r²SCAN puts the magnetic metals Cr, Fe and Co too low in energy beside many of their compounds, so one that has been made can seem unstable, most of all where that element is among its competing phases. In our tests, the formation energies of CoSb, Co₂P, Zr₂Co, HfCo₂, FeGe, FeSi and Cr₃Si lay about 0.1 to 0.2 eV per atom above measured ones, but those of Pt's alloys with Cr or Fe (CrPt₃, FePt, FePt₃ and Fe₃Pt) lay about as far below.", "r²SCAN can give a metal moments that are too large, or that the real one lacks, and can choose the wrong order."], "values": {"formation_energy_eV_per_atom": -0.862, "energy_above_hull_meV_per_atom": 80, "cohesive_energy_eV_per_atom": 5.0, "band_gap_eV": 0.0, "states_at_fermi_level_per_eV_per_atom": 0.33, "unenhanced_sommerfeld_coefficient_mJ_per_K2_per_mol_of_atoms": 0.78, "density_g_per_cm3": 7.74, "volume_Å3_per_atom": 15.16, "magnetic_order": "antiferromagnetic", "kind_of_order_is_decided_in_this_method": true, "net_moment_μB_per_formula_unit": 0.0, "formation_energy_with_spin_orbit_eV_per_atom": -0.855, "band_gap_with_spin_orbit_eV": 0.0, "states_at_fermi_level_with_spin_orbit_per_eV_per_atom": 0.33, "dimensions_of_bonding": 3, "is_polar": false, "nearest_neighbours_Å": {"Co–P": 2.32, "Ir–P": 2.32, "Ca–P": 3.05}, "neighbours": {"Ca": "8 P at 3.05 Å [2 more P at 3.61 Å]", "Co": "4 P at 2.32 Å and 4 Ir at 2.81 Å [CoP₄ tetrahedron, angles 106 to 118°]", "Ir": "4 P at 2.32 Å and 4 Co at 2.81 Å [IrP₄ tetrahedron, angles 106 to 118°]", "P": "2 Co at 2.32 Å, 2 Ir at 2.32 Å, 1 P at 2.42 Å and 4 Ca at 3.05 Å"}, "shortest_distances_of_other_pairs_Å": {"Ca–Co": 3.12, "Ca–Ir": 3.12, "Ca–Ca": 3.97, "Co–Co": 3.97, "Ir–Ir": 3.97}, "lowest_mixture_of_other_formulas": [{"formula": "CaCo2P2", "space_group": "I4/mmm", "share_of_atoms": 0.5, "formation_energy_eV_per_atom": -0.858, "structure_is_from": "the Materials Project"}, {"formula": "CaIr2P2", "space_group": "P3_221", "share_of_atoms": 0.5, "formation_energy_eV_per_atom": -1.026, "structure_is_from": "the Materials Project"}], "energy_above_that_mixture_meV_per_atom": 80}, "structure": {"cell": {"a": 3.967, "c": 9.635}, "sites": [["Ca", "2a", 0, 0, 0], ["Co", "2c", 0, 0.5, 0.25], ["Ir", "2d", 0, 0.5, 0.75], ["P", "4e", 0, 0, 0.3746]], "relaxed_in": "r²SCAN", "before_relaxation": {"source": "a calculated one from the Alexandria database", "space_group": "I-4m2", "cell": {"a": 3.974, "c": 9.675}, "sites": [["Ca", "2a", 0, 0, 0], ["Co", "2c", 0, 0.5, 0.25], ["Ir", "2d", 0, 0.5, 0.75], ["P", "4e", 0, 0, 0.377]]}}, "notes_on_the_results": {"notes": ["Through its 8 P, Ca shares faces with 4 Ca, edges with 4 Ca, 4 Co and 4 Ir, and corners with 8 Co and 8 Ir. Through its 4 P, Co shares edges with 4 Ca and 4 Ir, and corners with 8 Ca and 4 Co (Co–P–Co 118°). Through its 4 P, Ir shares edges with 4 Ca and 4 Co, and corners with 8 Ca and 4 Ir (Ir–P–Ir 118°).", "The formation energy is relative to fcc Ca, ferromagnetic fcc Co (lower in r²SCAN than its usual form), fcc Ir and black P (measured enthalpies usually start from red P or else from white P, which lies higher)."]}, "run_times": {"relaxation_and_ground_state": ["The learned potential PET-OMat, first guess at the structure, which DFT may not use (5 atoms): 11 s on 4 vCPUs (AMD EPYC).", "r²SCAN single point, 6 runs: from 6 s (5 atoms, 512 k-points, light settings) to 24 s (10 atoms, 256 k-points, spin-polarised, light settings) on 4 vCPUs, summing to 87 s.", "r²SCAN single point, 2 runs (10 atoms, spin-polarised): 13 s (256 k-points, light settings) and 29 s (600 k-points) on 16 vCPUs.", "r²SCAN relaxation (5 atoms, 512 k-points, spin-polarised, 6 steps): 20 s on 4 vCPUs (AMD EPYC).", "r²SCAN relaxation (10 atoms, 600 k-points, spin-polarised, 5 steps): 32 s on 16 vCPUs (AMD EPYC).", "r²SCAN single point with band energies (10 atoms, 600 k-points, bands at 240 k-points, spin-polarised): 29 s on 16 vCPUs (AMD EPYC).", "r²SCAN single point with density of states (10 atoms, 135 k-points, 1,080-point k-mesh for the density of states, spin-polarised): 21 s on 16 vCPUs (AMD EPYC).", "r²SCAN+SOC single point with density of states (10 atoms, 135 k-points, 1,080-point k-mesh for the density of states): 26 s on 16 vCPUs (AMD EPYC).", "Together these used 48 vCPU-minutes."]}}